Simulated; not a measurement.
{"formula": "MgWO4", "space_group": "C2/c", "property": "elastic stiffness", "method": {"name": "r²SCAN, from the stresses under strains of about 1% with the atoms relaxed, at 0 K", "program": "dft", "known_error": "In our tests of r²SCAN on semiconductors and insulators without moments, the bulk modulus was typically 6% from the measured one (167 crystals), and the shear modulus 4%, mostly too high (57)."}, "notes": ["The constants are the independent ones, in Voigt's notation, with x along a and y in the plane of a and b.", "The values leave out spin–orbit coupling.", "The remaining notes are on the crystal's structure and ground state.", "In a wide-gap oxide of Ti, V, Nb, Ta, Mo or W, the gap in r²SCAN is typically 0 to 15% below the measured edge of absorption, by our tests."], "caution": "The crystal's structure or ground state is in some doubt; see the notes after the results.", "structure": {"cell": {"a": 10.778, "b": 5.69, "c": 4.845, "beta": 113.28}, "sites": [["Mg", "4c", 0.25, 0.25, 0], ["W", "4e", 0, 0.1932, 0.25], ["O", "8f", 0.1037, 0.0997, 0.653], ["O", "8f", 0.1249, 0.3759, 0.2068]], "relaxed_in": "r²SCAN", "starting_structure": "a calculated one from the Open Quantum Materials Database"}, "values": {"bulk_modulus_GPa": null, "shear_modulus_GPa": null, "young_modulus_GPa": null, "poisson_ratio": null, "elastically_stable": false, "elastic_constants_GPa": {"C11": 287, "C12": 37.9, "C13": 101, "C22": 85.3, "C23": 51.1, "C33": 254, "C44": 61.5, "C55": 83.6, "C66": -14.3, "C15": 10.4, "C25": -7.7, "C35": -8.4, "C46": -22.5}, "density_g_per_cm3": 6.62}, "measured": ["Measured on MgWO4 (P2/c): density 6.89 g/cm³."], "ground_state": {"method": "r²SCAN", "program": "dft", "energy_above_hull_meV_per_atom": 92, "magnetic_order": "none"}, "notes_on_the_results": {"notes": ["The crystal is mechanically unstable, and has no moduli: a strain in the proportions ε₄ = 0.3, ε₆ = 1 lowers its energy.", "The remaining notes are on the crystal's structure and ground state.", "The crystal lies 92 meV per atom above another structure of this formula, a measured one (COD 9013903) in space group P2/c."]}, "run_times": {"this_property": ["r²SCAN relaxation in a fixed cell for the elastic constants, 9 runs (12 atoms, 135 k-points): from 8 s (5 steps) to 16 s (6 steps) on 16 vCPUs (AMD EPYC), summing to 1.7 min."]}}